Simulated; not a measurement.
{"formula": "HfFeGe", "space_group": "P-62m", "property": "shifts of the vibrations at Γ with pressure", "method": {"name": "harmonic modes at Γ, from force constants by displacements in r²SCAN, in cells with 2% less and more volume, with the shape and atoms relaxed, in the same magnetic order", "program": "The DFT code, with our own scripts for the modes and their slopes", "known_error": "In our only test on a metal, Sb, the slope was nearly twice the measured one, while in 14 insulators without moments, half of 62 measured slopes, all under 10 cm⁻¹ per GPa, were met within 0.4."}, "notes": ["A Grüneisen parameter is −d ln ν/d ln V, and a slope is that times the frequency over the bulk modulus, both at zero pressure and 0 K.", "In our tests, two codes' Grüneisen parameters differed by up to 0.15 for lines above 170 cm⁻¹, and mostly by up to 0.4 for those from 90 to 150, and none under 90 was compared. For a line near 90 cm⁻¹ that pressure softens fast, they were −5.9 and −4.4.", "In our tests on 20 non-magnetic metals in r²SCAN, 1.5 times the k-points along each axis changed the highest line's Grüneisen parameter by 3% or less in 18, and by 10 and 14% in the other two.", "The magnetic order lowers the symmetry, and so splits some lines. Their means are given.", "The k-points can move a metal's low modes far: in our tests a denser mesh raised one by half in one metal, and made a large imaginary one real in another.", "The values leave out spin–orbit coupling.", "The remaining notes are on the crystal's structure and ground state.", "A real form can lie above another if it is made at high pressure or temperature. DFT can also misrank two forms, as r²SCAN puts rutile above anatase, and hcp Co above bcc.", "r²SCAN puts the magnetic metals Cr, Fe and Co too low in energy beside many of their compounds, so one that has been made can seem unstable, most of all where that element is among its competing phases.", "r²SCAN can give a metal moments that are too large, or that the real one lacks, and can choose the wrong order."], "caution": "Some of these results are doubtful; see the notes after them.", "structure": {"cell": {"a": 6.698, "c": 3.609}, "sites": [["Hf", "3f", 0.4088, 0, 0], ["Fe", "3g", 0.7507, 0, 0.5], ["Ge", "1a", 0, 0, 0], ["Ge", "2d", "1/3", "2/3", 0.5]], "relaxed_in": "r²SCAN", "starting_structure": "a calculated one from the Materials Project"}, "values": {"highest_mode_slope_cm-1_per_GPa": 3.1, "highest_mode_gruneisen_parameter": 1.71, "least_gruneisen_parameter_of_modes_from_50_cm-1": 1.2, "modes": [{"frequency_cm-1": 99, "symmetry": "E′", "allowed_in": "Raman and infrared", "gruneisen_parameter": 1.2, "slope_cm-1_per_GPa": 0.8, "kinetic_energy_and_motion": "Hf 76%, Ge 23%"}, {"frequency_cm-1": 102, "symmetry": "A2″", "allowed_in": "infrared", "gruneisen_parameter": 1.8, "slope_cm-1_per_GPa": 1.3, "kinetic_energy_and_motion": "Fe 44%, Ge 36%, Hf 21%"}, {"frequency_cm-1": 122, "symmetry": "A1′", "allowed_in": "Raman", "gruneisen_parameter": 1.8, "slope_cm-1_per_GPa": 1.5, "kinetic_energy_and_motion": "Hf 100%"}, {"frequency_cm-1": 127, "symmetry": "E″", "allowed_in": "Raman", "gruneisen_parameter": 2.0, "slope_cm-1_per_GPa": 1.7, "kinetic_energy_and_motion": "Hf 100%"}, {"frequency_cm-1": 152, "symmetry": "A2′", "allowed_in": "neither Raman nor infrared", "gruneisen_parameter": 1.7, "slope_cm-1_per_GPa": 1.8, "kinetic_energy_and_motion": "Hf 100%"}, {"frequency_cm-1": 169, "symmetry": "E′", "allowed_in": "Raman and infrared", "gruneisen_parameter": 1.7, "slope_cm-1_per_GPa": 1.9, "kinetic_energy_and_motion": "Fe 54%, Ge 42%"}, {"frequency_cm-1": 169, "symmetry": "E″", "allowed_in": "Raman", "gruneisen_parameter": 2.3, "slope_cm-1_per_GPa": 2.7, "kinetic_energy_and_motion": "Fe 100%; stretches Fe–Ge"}, {"frequency_cm-1": 177, "symmetry": "E′", "allowed_in": "Raman and infrared", "gruneisen_parameter": 1.89, "slope_cm-1_per_GPa": 2.3, "kinetic_energy_and_motion": "Fe 47%, Hf 34%, Ge 19%"}, {"frequency_cm-1": 192, "symmetry": "A2′", "allowed_in": "neither Raman nor infrared", "gruneisen_parameter": 1.72, "slope_cm-1_per_GPa": 2.3, "kinetic_energy_and_motion": "Fe 100%; stretches Fe–Ge"}, {"frequency_cm-1": 215, "symmetry": "A1″", "allowed_in": "neither Raman nor infrared", "gruneisen_parameter": 1.41, "slope_cm-1_per_GPa": 2.1, "kinetic_energy_and_motion": "Ge 100%"}, {"frequency_cm-1": 235, "symmetry": "A2″", "allowed_in": "infrared", "gruneisen_parameter": 1.49, "slope_cm-1_per_GPa": 2.4, "kinetic_energy_and_motion": "Ge 79%, Hf 21%"}, {"frequency_cm-1": 235, "symmetry": "E′", "allowed_in": "Raman and infrared", "gruneisen_parameter": 1.78, "slope_cm-1_per_GPa": 2.9, "kinetic_energy_and_motion": "Ge 79%, Hf 18%"}, {"frequency_cm-1": 245, "symmetry": "A1′", "allowed_in": "Raman", "gruneisen_parameter": 1.9, "slope_cm-1_per_GPa": 3.2, "kinetic_energy_and_motion": "Fe 100%; stretches Fe–Ge"}, {"frequency_cm-1": 247, "symmetry": "E′", "allowed_in": "Raman and infrared", "gruneisen_parameter": 1.67, "slope_cm-1_per_GPa": 2.8, "kinetic_energy_and_motion": "Ge 68%, Fe 22%; stretches Fe–Ge"}, {"frequency_cm-1": 257, "symmetry": "A2″", "allowed_in": "infrared", "gruneisen_parameter": 1.86, "slope_cm-1_per_GPa": 3.3, "kinetic_energy_and_motion": "Ge 62%, Fe 38%; stretches Fe–Ge"}, {"frequency_cm-1": 268, "symmetry": "E′", "allowed_in": "Raman and infrared", "gruneisen_parameter": 1.71, "slope_cm-1_per_GPa": 3.1, "kinetic_energy_and_motion": "Fe 54%, Ge 45%; stretches Fe–Ge"}], "bulk_modulus_GPa": 145, "percent_change_of_axes_for_1_percent_of_volume": {"a": 0.31, "c": 0.39}}, "ground_state": {"method": "r²SCAN", "program": "dft", "energy_above_hull_meV_per_atom": 21, "magnetic_order": "ferrimagnetic", "kind_of_order_is_decided_in_this_method": false}, "notes_on_the_results": {"notes": ["If it's really a metal, free electrons largely hide the infrared lines.", "A separate calculation of its harmonic spectrum, by frozen waves, found no imaginary mode at its own wavevectors.", "The remaining notes are on the crystal's structure and ground state.", "The crystal lies 21 meV per atom above another structure of this formula, one from our own calculations in space group Pnma.", "The magnetic order is undecided, since most of the net moment is that of Fe spins, alone or in chains or layers, on which the other spins' couplings largely cancel, and no order was obtained that differs only in that these alternate.", "A non-collinear magnetic order, of which none was calculated, is likely to be lower.", "In its magnetic order, a distortion shifts atoms by up to 0.01 Å, which is averaged out in the structure that is given."]}, "run_times": {"this_property": ["r²SCAN relaxation in a fixed cell, 8 runs (9 atoms, 600 k-points, spin-polarised): from 49 s (3 steps) to 77 s (5 steps) on 16 vCPUs (AMD EPYC), summing to 7.9 min.", "r²SCAN finite-difference Γ-point phonons with their ground state, 3 runs (9 atoms, 600 k-points, spin-polarised): 31 to 51 min each on 16 vCPUs (Intel Xeon), summing to 1.9 h.", "Together these used 33 vCPU-hours."]}}